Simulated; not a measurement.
{"formula": "Cu4PtO5", "space_group": "P2/m", "property": "relaxed structure and formation energy", "method": {"name": "r²SCAN+U (U = 3 eV on Cu)", "program": "dft", "known_error": "On oxides, oxysalts and halides of mono- and divalent Cu in our tests, each left out of the fit of its elements' energies, it missed measured formation enthalpies by 0.02 eV per atom on average. Its competing phases and elements may have used any of our builds. Put on one zero, their energies agreed within 0.13 meV per atom in nine of ten, but about one magnetic run in fifty ended in another state."}, "notes": ["A learned potential took the relaxation's first steps, and DFT finished it. No distortion of lower symmetry was looked for, except any that an order of spins or orbitals brings, so the crystal may be unstable against one.", "The values with spin–orbit coupling rest on a further run, with no atom moved and the spins started along c. All the others leave it out.", "The hull is built from a list of measured and predicted phases of these elements, in the same method. Most of those were relaxed by a learned potential and then loosely by DFT, which in a few left the potential's cell as it was.", "The energies of the metals with a U, and of O₂, F₂ and Cl₂, each have a shift that is fitted to measured formation enthalpies.", "The states at the Fermi level are averaged over about 0.1 eV.", "A label such as Cu1 counts that element's sites, in the structure's order.", "The formation energy is relative to Cu's fitted energy, fcc Pt and O₂'s fitted energy.", "The relaxed crystal is itself among the listed phases, one from the Materials Project.", "r²SCAN+U can choose the wrong magnetic order, or give one to a crystal that really has none."], "caution": "Some of these results are doubtful; see the notes after them.", "values": {"formation_energy_eV_per_atom": -0.764, "energy_above_hull_meV_per_atom": 19, "band_gap_eV": 0.0, "states_at_fermi_level_per_eV_per_atom": 0.3, "unenhanced_sommerfeld_coefficient_mJ_per_K2_per_mol_of_atoms": 0.71, "density_g_per_cm3": 7.81, "volume_Å3_per_atom": 11.26, "magnetic_order": "antiferromagnetic", "kind_of_order_is_decided_in_this_method": false, "net_moment_μB_per_formula_unit": 0.0, "formation_energy_with_spin_orbit_eV_per_atom": -0.765, "band_gap_with_spin_orbit_eV": 0.0, "states_at_fermi_level_with_spin_orbit_per_eV_per_atom": 0.31, "dimensions_of_bonding": 3, "is_polar": false, "nearest_neighbours_Å": {"Cu–O": 1.94, "Pt–O": 2.02}, "neighbours": {"Cu1 and Cu3": "4 O at 1.94 Å [CuO₄ square, angles 84 to 96°]", "Cu2": "4 O at 1.99 Å and 2 Cu at 2.89 Å [CuO₄ square, angles 83 to 97°]", "Cu4": "4 O (2 at 1.94 and 2 at 1.95 Å) and 4 Cu (2 at 2.89, 1 at 2.93 and 1 at 2.98 Å) [CuO₄ square, angles 84 to 96°]", "Cu5": "4 O (2 at 1.94 and 2 at 1.97 Å) and 3 Cu (1 at 2.87 and 2 at 2.89 Å) [CuO₄ square, angles 83 to 96°]", "Pt": "4 O at 2.02 Å and 2 Pt at 2.89 Å [PtO₄ square, angles 80 to 99°]", "O1, O2, O4 and O5": "3 Cu at 1.94 to 1.99 Å and 1 Pt at 2.02 Å", "O3": "4 Cu at 1.94 Å"}, "shortest_distances_of_other_pairs_Å": {"Cu–Pt": 3.01}, "lowest_mixture_of_other_formulas": [{"formula": "CuO", "space_group": "C2/c", "share_of_atoms": 0.6, "formation_energy_eV_per_atom": -0.813, "structure_is_from": "the Materials Project"}, {"formula": "CuPtO2", "space_group": "Pmna", "share_of_atoms": 0.4, "formation_energy_eV_per_atom": -0.738, "structure_is_from": "the Materials Project"}], "energy_above_that_mixture_meV_per_atom": 19}, "structure": {"cell": {"a": 6.008, "b": 2.889, "c": 13.047, "beta": 96.24}, "sites": [["Cu", "1a", 0, 0, 0], ["Cu", "1e", 0.5, 0.5, 0], ["Cu", "2m", 0.2017, 0, 0.797], ["Cu", "2m", 0.4007, 0, 0.5975], ["Cu", "2n", 0.0962, 0.5, 0.404], ["Pt", "2n", 0.2987, 0.5, 0.2025], ["O", "2n", 0.005, 0.5, 0.7445], ["O", "2n", 0.199, 0.5, 0.0496], ["O", "2n", 0.2007, 0.5, 0.5501], ["O", "2n", 0.3968, 0.5, 0.8498], ["O", "2n", 0.3956, 0.5, 0.3559]], "relaxed_in": "r²SCAN+U (U = 3 eV on Cu)", "before_relaxation": {"source": "a calculated one from the Alexandria database", "space_group": "P2/m", "cell": {"a": 6.027, "b": 2.931, "c": 13.23, "beta": 97}, "sites": [["Cu", "1a", 0, 0, 0], ["Cu", "1e", 0.5, 0.5, 0], ["Cu", "2m", 0.2, 0, 0.7979], ["Cu", "2m", 0.3993, 0, 0.599], ["Cu", "2n", 0.0972, 0.5, 0.4041], ["Pt", "2n", 0.2998, 0.5, 0.2019], ["O", "2n", 0.0047, 0.5, 0.7448], ["O", "2n", 0.2001, 0.5, 0.0482], ["O", "2n", 0.2018, 0.5, 0.5508], ["O", "2n", 0.3948, 0.5, 0.8513], ["O", "2n", 0.3976, 0.5, 0.3556]]}}, "notes_on_the_results": {"notes": ["Through its 4 O, each Cu shares edges with 0 to 2 Cu and 0 to 2 Pt, and corners with 4 to 8 Cu (Cu–O–Cu 116 to 118°) and 0 to 4 Pt. Through its 4 O, Pt shares edges with 2 Cu, and corners with 8 Cu.", "Another structure of this formula, one from the Materials Project in space group P2/m too, lies 3 meV per atom below the crystal, which counts as a tie, and has nearly the same volume.", "The magnetic order is undecided, since the lowest states are too close to rank with confidence.", "In its magnetic order, a distortion strains the crystal by up to 0.5% and shifts atoms by up to 0.04 Å, which is averaged out in the structure that is given.", "Occupations of the d shells' natural orbitals, out of 1 for each spin, with U = 3 eV on Cu: Cu1, majority 1.00 × 2, 0.99, 0.98, 0.97 and minority 1.00 × 2, 0.99, 0.97, 0.46; Cu2, majority 1.00 × 3, 0.99, 0.97 and minority 1.00 × 3, 0.97, 0.55; Cu3, majority 1.00 × 2, 0.99, 0.98, 0.97 and minority 1.00 × 2, 0.99, 0.97, 0.46; Cu4, majority 1.00 × 2, 0.99, 0.98, 0.97 and minority 1.00 × 2, 0.99, 0.97, 0.45. Other sites are left out.", "The electrons with a U may settle in several states, and this is the lowest that a search found in this cell.", "The crystal comes out as a metal with its U, which suits insulators: a U favours moments, and an order of charges or orbitals that would open a gap can be missed."]}, "run_times": {"relaxation_and_ground_state": ["The learned potential PET-MAD, first guess at the structure, which DFT may not use (20 atoms): 15 s on 4 vCPUs (AMD EPYC).", "r²SCAN+U single point, 3 runs (20 atoms): from 20 s (120 k-points, light settings) to 36 s (40 k-points, spin-polarised) on 4 vCPUs (AMD EPYC), summing to 85 s.", "r²SCAN+U single point, 57 runs (spin-polarised): from 9 s (40 atoms, 12 k-points, light settings) to 2.5 min (40 atoms, 240 k-points) on 16 vCPUs, summing to 35 min.", "r²SCAN+U search for the lowest filling of the orbitals, 2 runs (20 atoms, 15 k-points, spin-polarised, light settings): 2.4 to 3.3 min each on 4 vCPUs (AMD EPYC).", "r²SCAN+U search for the lowest filling of the orbitals (40 atoms, 9 k-points, spin-polarised, light settings): 15 s on 16 vCPUs (AMD EPYC).", "r²SCAN+U relaxation, 5 runs (spin-polarised): from 49 s (20 atoms, 180 k-points, 6 steps) to 5.5 min (40 atoms, 108 k-points, 7 steps) on 16 vCPUs (AMD EPYC), summing to 12 min.", "r²SCAN+U single point with band energies (40 atoms, 240 k-points, bands at 244 k-points, spin-polarised): 5.1 min on 16 vCPUs (AMD EPYC).", "r²SCAN+U single point with density of states (40 atoms, 50 k-points, 400-point k-mesh for the density of states, spin-polarised): 2.4 min on 16 vCPUs (AMD EPYC).", "r²SCAN+U+SOC single point with density of states (40 atoms, 50 k-points, 400-point k-mesh for the density of states): 9.9 min on 16 vCPUs (AMD EPYC).", "Together these used 18 vCPU-hours."]}}